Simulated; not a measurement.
{"formula": "ZnInGaTe2Se2", "space_group": "P1", "property": "relaxed structure and formation energy", "method": {"name": "r²SCAN+rVV10", "program": "dft"}, "notes": ["A learned potential took the relaxation's first steps, and DFT finished it. No distortion of lower symmetry was looked for, except any that an order of spins or orbitals brings, so the crystal may be unstable against one.", "The values with spin–orbit coupling rest on a further run, with no atom moved. All the others leave it out.", "The hull is built from a list of measured and predicted phases of these elements, in the same method. Most of those were relaxed by a learned potential and then loosely by DFT, which in a few left the potential's cell as it was.", "A label such as Te1 counts that element's sites, in the structure's order.", "Our list of phases has no other structure of this formula, so none was compared.", "The gap in r²SCAN+rVV10 is typically 20 to 30% too narrow, by our tests.", "With spin–orbit coupling a gap in r²SCAN+rVV10 is usually too narrow, so it needn't be nearer the real one than the gap without."], "structure": {"cell": {"a": 5.882, "b": 5.954, "c": 7.055, "alpha": 113.91, "beta": 114.61, "gamma": 89.97}, "sites": [["Zn", "1a", 0, 0, 0], ["In", "1a", 0.5017, 0.4669, 0.0059], ["Ga", "1a", 0.7282, 0.2311, 0.5031], ["Te", "1a", 0.1091, 0.6143, 0.7198], ["Te", "1a", 0.9141, 0.8721, 0.2844], ["Se", "1a", 0.364, 0.3589, 0.2714], ["Se", "1a", 0.6174, 0.0844, 0.7354]], "relaxed_in": "r²SCAN+rVV10", "before_relaxation": {"source": "a calculated one from the Open Quantum Materials Database", "space_group": "P1", "cell": {"a": 5.985, "b": 6.033, "c": 7.139, "alpha": 113.68, "beta": 114.67, "gamma": 90.02}, "sites": [["Zn", "1a", 0, 0, 0], ["In", "1a", 0.5, 0.4676, 0.0038], ["Ga", "1a", 0.7287, 0.2316, 0.502], ["Te", "1a", 0.1079, 0.6158, 0.7185], ["Te", "1a", 0.9128, 0.8709, 0.2841], ["Se", "1a", 0.3631, 0.3585, 0.2698], ["Se", "1a", 0.6174, 0.0858, 0.7357]]}}, "values": {"formation_energy_eV_per_atom": -0.588, "energy_above_hull_meV_per_atom": 28, "cohesive_energy_eV_per_atom": 3.13, "band_gap_eV": 1.52, "gap_is_direct": true, "least_direct_gap_eV": 1.52, "density_g_per_cm3": 5.48, "volume_Å3_per_atom": 28.72, "magnetic_order": "none", "formation_energy_with_spin_orbit_eV_per_atom": -0.584, "band_gap_with_spin_orbit_eV": 1.36, "least_direct_gap_with_spin_orbit_eV": 1.36, "dimensions_of_bonding": 3, "is_polar": true, "nearest_neighbours_Å": {"Ga–Se": 2.43, "Zn–Se": 2.46, "In–Se": 2.61, "Ga–Te": 2.62}, "neighbours": {"Zn": "2 Se at 2.46 and 2.47 Å and 2 Te at 2.63 and 2.64 Å [ZnSe₂Te₂ tetrahedron, angles 102 to 116°]", "In": "2 Se at 2.61 and 2.62 Å and 2 Te at 2.78 and 2.79 Å [InSe₂Te₂ tetrahedron]", "Ga": "2 Se at 2.43 and 2.44 Å and 2 Te at 2.62 Å [GaSe₂Te₂ tetrahedron, angles 101 to 118°]", "Te1 and Te2": "1 Ga at 2.62 Å, 1 Zn at 2.63 to 2.64 Å and 1 In at 2.78 to 2.79 Å", "Se1 and Se2": "1 Ga at 2.43 to 2.44 Å, 1 Zn at 2.46 to 2.47 Å and 1 In at 2.61 to 2.62 Å"}, "shortest_distances_of_other_pairs_Å": {"Zn–Ga": 4.0}, "lowest_mixture_of_other_formulas": [{"formula": "ZnGa2Se4", "space_group": "I-4", "share_of_atoms": 0.5, "formation_energy_eV_per_atom": -0.76, "structure_is_from": "the Materials Project"}, {"formula": "ZnIn2Te4", "space_group": "I-4", "share_of_atoms": 0.5, "formation_energy_eV_per_atom": -0.473, "structure_is_from": "the Materials Project"}], "energy_above_that_mixture_meV_per_atom": 28}, "notes_on_the_results": {"notes": ["Through its 2 Te and 2 Se, Zn shares corners with 4 In and 4 Ga. Through its 2 Te and 2 Se, In shares corners with 4 Zn and 4 Ga. Through its 2 Te and 2 Se, Ga shares corners with 4 Zn and 4 In.", "The formation energy is relative to hcp Zn, fcc In, α-Ga, trigonal Te and trigonal Se.", "No moments survive from a start with parallel spins.", "The band gap is direct, at Γ."], "on_the_method": {"known_error": "On compounds with a large volume per atom in our tests, it missed measured formation enthalpies by 0.06 eV per atom and volumes by 1.7% on average. Its competing phases and elements may have used any of our builds. Put on one zero, their energies agreed within 0.13 meV per atom in nine of ten, but about one magnetic run in fifty ended in another state."}}, "run_times": {"relaxation_and_ground_state": ["The learned potential PET-MAD, first guess at the structure, which DFT may not use (7 atoms): 10 s on 4 vCPUs (AMD EPYC).", "r²SCAN+rVV10 single point, 2 runs (7 atoms): 10 s (36 k-points) and 24 s (4×4×4 k-mesh, spin-polarised) on 4 vCPUs (AMD EPYC).", "r²SCAN+rVV10 single point (7 atoms, 240 k-points): 14 s on 16 vCPUs (AMD EPYC).", "r²SCAN+rVV10 relaxation (7 atoms, 4×4×4 k-mesh, 6 steps): 15 s on 16 vCPUs (AMD EPYC).", "r²SCAN+rVV10 single point with band energies (7 atoms, 4×4×4 k-mesh, bands at 196 k-points): 12 s on 16 vCPUs (AMD EPYC).", "r²SCAN+rVV10 single point with band energies (7 atoms, 4×4×4 k-mesh, bands at 7 k-points): 13 s on 4 vCPUs (AMD EPYC).", "r²SCAN+rVV10+SOC single point with band energies, 2 runs (7 atoms, 36 k-points): 14 s (bands at 11 k-points) and 18 s (with a search for the band edges over many further k-points) on 16 vCPUs (AMD EPYC).", "Together these used 23 vCPU-minutes."]}}